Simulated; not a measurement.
{"step": "Al(CH3)3* → Al(CH3)2* + CH3*", "covered_by": "acac*, 2 in the cell, or 1.2 a nm²", "abbreviations": {"acac": "acetylacetonate, C5H7O2"}, "face": "NiAl(110)", "about": "Part of a network of reactions for the thermal atomic layer deposition of NiAl on itself. The slab was cut from the crystal at rev-vdW-DF2's lattice (a = 2.881 Å), and is 6.2 Å thick, with its lowest 50% of atoms held and Al and Ni outermost. In rev-vdW-DF2 it had the lowest surface energy of 8 endings of 5 low-index faces that aren't polar, each in its smallest cell, at chemical potentials midway between those of the film's equilibria with its two neighbouring solids. In rev-vdW-DF2's tests of this slab with Cl, CO and an adatom, a finer k-mesh than the energies' moved an energy of adsorption by up to 0.02 eV (1.2%), a wider cell (where the site was the same) by 0.01 eV (1.1%), and more held layers by 0.04 eV (2.9%), where the percentages are of those energies' mean size.", "method": "Plane-wave PAW DFT in our DFT code. rev-vdW-DF2 made the structures and vibrations, from starts that learned potentials proposed, and r²SCAN+rVV10, optB88-vdW and RPBE are single points on those structures. optB88-vdW is close kin to rev-vdW-DF2, so their agreement shows little. RPBE has no dispersion, so it binds large fragments too weakly, to the slab and to each other. A star marks what is adsorbed. Energies are electronic, with no zero-point energy unless they say so. PET-MAD ran with D3 dispersion. The slab is Al56Ni56, with its lowest 56 atoms held, in a cell of 1.64 nm² by 25 Å, with a dipole correction. Its k-mesh is 2×2 shifted for structures and 3×3 for energies, which are extrapolated from a Gaussian smearing of 0.2 eV. Each energy had a search for lower electronic states. rev-vdW-DF2's also tested for a magnet, and the other methods have spin only where it found one. In a bond or a structure the slab's atoms are marked (s) and the layer's (l), and z is from the slab's highest atom under the layer alone. Atoms count as bonded within 1.22 times the sum of their covalent radii plus 0.1 Å, and hollows of different stacking aren't told apart. Wavenumbers are with the slab held still, so by the reduced mass the stretch of a bond to one of its atoms is too low, by up to about half where that atom is much the lighter. The layer is held still too, so the stretch of a heavy atom's bond to one of its light atoms can be several times too low. The layer's copies are spectators, and whatever the equation names is added to them. Every structure has that same count, which stay whole on the slab but are arranged anew, and its energy is taken against the layer alone, as its own search arranged it, which needn't be the lowest way. What is added can squeeze the spectators into the rest of a small cell, which can cost more than on a wide face at this coverage. Only a metal atom that is added, bare or in a complex, may bond to spectators, and not if one of its ligands is their like. Any other bond to one counts as another species, and so as another step. Whether such a layer would form, or last at a process's temperature, isn't tested here. Each reactant and product is at its lowest found, in a cell of its own with the whole layer. But Al(CH3)3* was sought by landing the free molecule, so a lower form may lie behind a barrier. A path may pass through such a form, and the values still count from the given one.", "the_layer_alone_in_rev-vdW-DF2": {"copies_by_their_bonds": {"O to 1 Al (×2)": 2}}, "search": "The learned potential PET-MAD began 18 scans and 40 guesses with the bonds half made, tried tops in 64 further arrangements of the spectators, and refined the lowest. DFT tried 3 of its lowest paths, and a lower one may exist. Moves between sites, of the spectators too, are taken to be faster than the step.", "known_errors": ["Against 15 barriers of small molecules on Ru, Rh, Ir and NiAl, derived from measurements (three are those of functionals that match molecular beams, one of them RPBE), the mean absolute error was 0.41 eV (46% of the mean size) in rev-vdW-DF2, 0.50 (55%) in r²SCAN+rVV10, 0.35 (39%) in optB88-vdW and 0.16 (18%) in RPBE. On average rev-vdW-DF2 put the 7 from the gas 0.56 eV (77%) too low, the 5 splittings on the surface 0.29 eV (31%) too low and the 3 recombinations 0.28 eV (22%) too high. In rev-vdW-DF2, 29 differences between them of over 0.2 eV (0.87 on average) were 58% off, and 86% had the right sign. So rev-vdW-DF2 missed our pass mark (0.2 eV and 25%, with differences under 50% off and 85% right in sign). RPBE met it. Trends between faces are barely tested. No measured case had a halogen, a precursor or a large ligand, or was on Mo or a silicide.", "In all 26 whole reactions that were checked against tabulated enthalpies (of metal halides, carbonyls and RuO₄), all four methods put the way from the gaseous precursor to the film too far uphill, by a mean 1.6 to 1.9 eV a molecule (47% to 57% of the mean size). Their spread doesn't show this error, and how it's shared among the steps is unknown.", "That check is of clean faces. Among spectators only two values were checked, water's binding among O on Ru and CO's barrier to burning among O on Rh (with 0.44 of a layer, against the measured 0.5), and the mean absolute error was 0.18 eV (20% of the mean size) in rev-vdW-DF2, 0.33 (37%) in r²SCAN+rVV10, 0.18 (21%) in optB88-vdW and 0.27 (30%) in RPBE. These are too few for a pass.", "A lower arrangement may exist. A fragment that is no step's reactant has seldom had such a start.", "Of 161 random states and tops on covered faces, a search twice as long from another seed found one lower by over 0.1 eV for 29 (18%), by 1.12 eV at most, and only a higher one for 25. It found one for 1 of the 2 that had none.", "In 14 random cases with no spin in the narrower cells, VASP's r²SCAN+rVV10 gave the saddles' heights over their two ends within 0.008 eV of this program's on average (1.0% of their mean size), and 0.04 eV at worst."], "outcome": "The top is a saddle that was converged on DFT's forces, with a negative curvature along its mode. DFT relaxations from its two sides gave the structures before and after it. Those could stop at 0.05 eV/Å, so either may be a shelf and no true minimum.", "top_above_the_reactants_eV": {"covered": {"rev-vdW-DF2": 0.14, "r²SCAN+rVV10": 0.11, "optB88-vdW": 0.23, "RPBE": 0.1, "range": "0.13 eV, 90% of their mean size (0.12 eV without RPBE)"}, "clean": {"rev-vdW-DF2": 0.13, "r²SCAN+rVV10": 0.06, "optB88-vdW": 0.21, "RPBE": 0.19}}, "top_above_the_free_molecule_eV": {"covered": {"rev-vdW-DF2": -0.87, "r²SCAN+rVV10": -1.05, "optB88-vdW": -0.86, "RPBE": 0.3, "range": "1.35 eV, 175% of their mean size (0.19 eV without RPBE)", "signs": "differ, but only by RPBE's"}, "clean": {"rev-vdW-DF2": -0.78, "r²SCAN+rVV10": -1.02, "optB88-vdW": -0.73, "RPBE": 0.24}}, "rise_of_the_top_from_the_clean_face_eV": {"rev-vdW-DF2": -0.08, "r²SCAN+rVV10": -0.03, "optB88-vdW": -0.13, "RPBE": 0.06, "range": "0.19 eV, of values near zero (0.10 eV without RPBE)", "signs": "differ, but only by RPBE's"}, "entrance": "PET-MAD pressed the molecule through the layer onto the slab and lifted it off in several ways, and DFT relaxed only the highest point of the lowest one or two, with the height of its centre held and springs that keep its bonds from stretching far, which can raise it. A point whose layer then moved by over 0.8 Å is passed over, so the easiest way in may be lower. It lay 6.1 Å from the slab, and at -0.17 eV against the free molecule in rev-vdW-DF2. So no clear barrier over the gas was seen, but the potential may hide one further in. The layer moved by up to 0.3 Å in that relaxation, so a point further in may lie higher.", "rates": {"about": "By transition-state theory, at kT/h over the highest in free energy of the top and the two sides, with no tunnelling, diffusion or count of equivalent paths. Where two fragments meet, a constant is per site, and is to be multiplied by both coverages. The adsorbate's atoms vibrate harmonically on a rigid slab, with imaginary modes and those under 50 cm⁻¹ raised to that, which understates the entropy of what is loosely bound. They leave out the layer's own vibrations and the entropy of its arrangements. The products apart have no energy here, so no rise to them is counted.", "°C": [200, 300, 400], "forward": {"rev-vdW-DF2_zero_point_change_to_the_top_eV": -0.04, "rev-vdW-DF2_prefactor_over_the_top_at_300_°C_per_s": "1.9e+13", "log10_rate_constant_per_s": {"rev-vdW-DF2": [12.1, 12.3, 12.5], "r²SCAN+rVV10": [12.4, 12.6, 12.8], "optB88-vdW": [11.1, 11.6, 11.8], "RPBE": [12.6, 12.7, 12.8], "range": [1.5, 1.1, 1.0], "range_without_RPBE": [1.3, 1.0, 1.0]}}, "from_the_gas": {"about": "Of an ideal gas that is trapped at every collision, and then either leaves or takes this step, on 15 sites a nm². It assumes a free way to where the path begins, which may be a ready hole in the layer, so the real chance may be orders of magnitude lower.", "collisions_per_site_and_s_at_10_Pa": [9500.0, 8600.0, 8000.0], "log10_chance_per_collision_if_the_way_in_is_free": {"rev-vdW-DF2": [0.0, 0.0, 0.0], "r²SCAN+rVV10": [0.0, 0.0, 0.0], "optB88-vdW": [0.0, 0.0, 0.0], "RPBE": [-8.6, -7.9, -7.4], "range": [8.6, 7.9, 7.4], "range_without_RPBE": [0.0, 0.0, 0.0]}}}, "in_rev-vdW-DF2": {"apart": {"Al(CH3)3*": "Al to 1 Al and 1 Ni; C to 1 Al"}, "along_the_path": {"before": {"eV_against_the_top_on_the_structures_mesh": -0.06, "parting_Al1–C2_Å": 2.28, "bonded": "Al to 2 Al and 2 Ni; C to 1 Ni"}, "top": {"eV_against_the_top_on_the_structures_mesh": 0.0, "parting_Al1–C2_Å": 2.86, "bonded": "Al to 2 Al and 2 Ni; C to 1 Ni"}, "after": {"eV_against_the_top_on_the_structures_mesh": -0.12, "parting_Al1–C2_Å": 3.72, "bonded": "Al to 2 Al and 2 Ni; C to 1 Al and 2 Ni"}}, "at_the_top": {"bonds_to_the_slab_Å": {"Al1–Ni(s)": [2.42, 2.7], "Al1–Al(s)": [2.95, 2.99], "C2–Ni(s)": [2.09]}, "own_bonds_Å": {"Al1–C6": 2.0, "Al1–C10": 2.0}, "bader_charge_e": 0.07, "bader_charges_e": {"Al1": 1.97, "C2": -0.41, "C6": -0.69, "C10": -0.69}, "work_function_eV": {"the_layer_alone": 3.7, "with_it": 3.75}, "wavenumbers_cm-1": "69i 60 65 86 102 117 129 141 158 169 194 231 360 546 551 558 592 626 632 686 715 1160 1167 1181 1372 1384 1387 1392 1397 1406 2846 2893 2902 2903 2938 2967 2973 2985 2998", "to_the_nearest_spectators_Å": ["H7–H(l) 2.50", "H4–H(l) 2.59"], "structure_Å": "Al1 0.00 0.00 1.84; C2 2.06 1.98 1.70; H3 3.08 2.41 1.77; H4 1.37 2.72 2.14; H5 2.10 1.12 2.41; C6 0.87 -1.32 3.06; H7 1.39 -2.17 2.59; H8 0.06 -1.75 3.68; H9 1.57 -0.82 3.75; C10 -0.99 1.32 2.97; H11 -1.96 0.86 3.24; H12 -0.43 1.49 3.91; H13 -1.23 2.30 2.52; Al(s) -0.90 1.87 -0.26; Al(s) 1.53 -1.51 -0.23; Ni(s) 1.53 1.07 -0.10; Ni(s) -0.83 -0.64 -0.34; H(l) 3.88 -2.35 2.66; H(l) 2.18 4.52 3.82"}}, "notes": ["Some of the clean face's values are from a cell of another width.", "In RPBE the reactant lies above the free molecule at this structure, so barriers and rates from that state mean little there."], "run_times": ["a search for a fragment's layers with the learned potential PET-MAD (224 atoms): 5,037 s on 16 vCPUs (AMD EPYC).", "anneals by molecular dynamics, and relaxations with a learned potential, and not DFT (140 atoms): 104 s on one shared H100.", "relaxations with a learned potential, and not DFT (140 atoms): 3 s on one shared H100.", "rev-vdW-DF2 relaxation of a slab in our DFT code, 4 runs (140 atoms): 258 to 524 s each on 16 vCPUs (AMD EPYC).", "rev-vdW-DF2 single point on a slab in our DFT code, with a search for lower electronic states, 4 runs (140 to 153 atoms): 86 to 613 s each on 16 vCPUs (AMD EPYC, Intel Xeon).", "a search for a fragment's poses with the learned potential PET-MAD (125 atoms): 1,481 s on 16 vCPUs (Intel Xeon).", "a search for a step's saddles with the learned potential PET-MAD, 2 runs (125 to 153 atoms): 1,194 to 1,932 s each on 16 vCPUs (AMD EPYC, Intel Xeon).", "a search for a fragment's poses among spectators with the learned potential PET-MAD (153 atoms): 2,518 s on 16 vCPUs (Intel Xeon).", "rev-vdW-DF2 search for a saddle and its ends in our DFT code, with the learned potential PET-MAD choosing the steps (153 atoms): 1,879 s on 16 vCPUs (Intel Xeon).", "r²SCAN+rVV10 single point on a slab in our DFT code, with a search for lower electronic states, 2 runs (140 to 153 atoms): 414 to 670 s each on 16 vCPUs (AMD EPYC, Intel Xeon).", "optB88-vdW single point on a slab in our DFT code, with a search for lower electronic states, 2 runs (140 to 153 atoms): 74 to 125 s each on 16 vCPUs (AMD EPYC).", "RPBE single point on a slab in our DFT code, with a search for lower electronic states, 2 runs (140 to 153 atoms): 71 to 121 s each on 16 vCPUs (AMD EPYC, Intel Xeon).", "rev-vdW-DF2 force constants of an adsorbate by finite differences in our DFT code, 3 runs (153 atoms): 759 to 2,122 s each on 16 vCPUs (AMD EPYC, Intel Xeon)."]}